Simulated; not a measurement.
{"material": "amorphous Si₆₆La₃₄ oxynitride with 15% N", "nominal_atomic_percent": {"La": 12.58, "N": 9.45, "O": 53.55, "Si": 24.42}, "how_its_cells_were_made": "The learned potential PET-MAD-S 1.6 cooled 6 melts of about 100 atoms (starting temperature 3900 to 4400 K) at 85 to 97 K/ps, with its pressure corrected to DFT's, to 45% of their starting temperature, and then to 300 K in a few ps. VASP, in r²SCAN+rVV10 without spin, then relaxed each glass's atoms and volume at 0 K. Springs kept the hot anions from pairing. So fast a quench leaves more disorder than a real glass has, and the composition may really crystallise or unmix.", "cell": "Number 4 of 6. One cell's values scatter about the glass's.", "atoms_in_the_cell": {"La": 12, "N": 10, "O": 53, "Si": 25}, "structure": {"method": "A learned potential's quench, last relaxed in r²SCAN+rVV10 by our DFT code.", "cubic_cell_side_angstrom": 11.182, "positions_angstrom": {"La": [[7.23, 0.5, 9.36], [8.7, 10.81, 5.92], [4.66, 5.22, 0.45], [3.67, 3.24, 3.7], [1.16, 5.25, 1.88], [2.22, 3.62, 7.95], [3.07, 7.12, 7.83], [10.62, 7.64, 6.72], [10.58, 2.78, 10.6], [8.49, 4.0, 6.99], [10.78, 9.95, 9.47], [8.23, 7.32, 10.9]], "N": [[10.99, 3.66, 3.91], [3.85, 5.21, 9.18], [3.23, 3.67, 1.36], [6.39, 4.99, 7.64], [8.16, 3.96, 4.5], [10.2, 1.94, 6.08], [0.77, 2.78, 1.4], [9.34, 2.73, 2.21], [3.05, 7.38, 1.07], [8.28, 6.58, 6.71]], "O": [[3.67, 0.25, 3.9], [6.66, 2.51, 2.64], [2.9, 9.5, 10.42], [5.75, 7.62, 6.92], [8.69, 9.76, 10.96], [7.66, 2.43, 0.13], [10.27, 7.31, 9.54], [1.73, 7.2, 5.67], [0.02, 2.92, 8.34], [9.4, 7.08, 4.48], [7.16, 5.13, 0.33], [0.64, 0.35, 7.69], [0.75, 8.92, 0.54], [0.32, 1.25, 3.74], [8.62, 7.76, 1.95], [5.19, 11.08, 10.12], [4.59, 3.05, 7.67], [5.48, 7.43, 2.22], [0.03, 7.69, 2.69], [11.05, 9.86, 5.64], [6.75, 10.24, 7.59], [3.24, 5.23, 6.29], [1.65, 7.27, 9.95], [7.58, 1.18, 4.67], [5.9, 3.56, 9.88], [5.21, 8.61, 11.11], [5.74, 2.96, 5.17], [7.75, 8.9, 5.23], [2.8, 0.95, 1.53], [9.55, 9.41, 7.82], [10.26, 0.54, 0.13], [1.99, 2.32, 10.33], [5.07, 4.99, 3.01], [4.76, 9.68, 5.82], [9.77, 5.46, 2.51], [2.32, 5.19, 3.82], [6.76, 6.59, 4.33], [2.39, 10.7, 5.98], [6.92, 7.23, 9.16], [1.75, 2.67, 5.63], [10.19, 10.06, 2.14], [8.03, 0.37, 1.61], [4.09, 6.99, 4.46], [8.62, 4.01, 9.52], [9.49, 1.0, 8.59], [1.64, 9.97, 2.76], [4.12, 9.81, 1.98], [4.53, 1.0, 6.27], [4.52, 9.15, 8.46], [0.2, 5.19, 10.79], [1.24, 9.04, 7.75], [0.77, 5.78, 8.14], [6.93, 1.95, 7.38]], "Si": [[3.86, 10.96, 5.47], [9.65, 7.07, 2.89], [0.27, 2.38, 5.03], [4.43, 8.33, 1.38], [7.13, 2.65, 4.25], [5.17, 4.36, 8.57], [3.0, 10.85, 2.51], [7.38, 3.89, 10.52], [10.99, 2.37, 2.67], [5.36, 6.47, 3.57], [5.6, 9.23, 7.16], [4.5, 9.67, 10.03], [0.37, 9.21, 2.13], [2.77, 6.17, 5.03], [7.9, 7.31, 5.22], [5.53, 2.2, 6.64], [6.86, 6.6, 7.68], [10.68, 1.56, 7.62], [0.33, 6.29, 9.62], [9.28, 10.74, 0.95], [2.15, 8.25, 11.15], [7.9, 1.99, 1.71], [1.03, 10.25, 6.67], [9.4, 4.07, 3.41], [2.3, 2.38, 0.74]]}}, "density": {"method": "The volume that VASP's r²SCAN+rVV10 gave after the learned potential's quench.", "known_error": "It was 4% from the measured density (root mean square) in 45 oxide glasses and dense films.", "g_per_cm3": 3.99}, "thermal_conductivity": {"method": "Calculated by the harmonic theory of Allen and Feldman, in r²SCAN+rVV10 without spin, by our plane-wave PAW DFT code. That relaxed the cell's atoms again at its volume, to 0.003 eV/Å, and found its force constants by perturbation theory, at 500 eV and Γ. They were interpolated to 4×4×4 wavevectors, with the long-ranged forces of the Born charges. A mode's diffusivity sums its couplings to the others by the heat flux, and we gave that sum's delta function a Gaussian's standard deviation of 1.3 meV, which is four spacings of the lower half of the modes. The modes have Bose–Einstein statistics, and the structure is frozen at every temperature. Anharmonicity, the long free paths of sound waves, any electrons' heat and a film's interfaces are left out.", "known_error": "It usually reads low, and it failed its check on films. For about 55 bulk oxide glasses at room temperature, it gave a median 0.8 of the measured value, and 0.65 to 1.1 for eight in ten. About a quarter of those were measured as diffusivities, which we multiplied by our own heat capacities. For 19 oxide and nitride films the median was 0.8 too, but that range was 0.5 to 1.6, and it predicted the changes between one laboratory's films no better than assuming none. In–Zn and In–Ga–Zn oxides read 0.45 to 0.75, and no oxide of Hf or Zr could be checked. Other temperatures are nearly unchecked, and the cold values can be much lower still, as Si₃N₄'s was at 100 K.", "at_300_k_w_per_m_k": 0.646, "along_x_y_and_z_at_300_k_w_per_m_k": [0.612, 0.624, 0.702], "by_temperature_w_per_m_k": {"100 K": 0.33, "150 K": 0.45, "200 K": 0.536, "250 K": 0.599, "300 K": 0.646, "400 K": 0.71, "500 K": 0.75, "600 K": 0.776}}, "dielectric_response": {"method": "Perturbation theory in r²SCAN+rVV10 by our DFT code, on a shifted 2×2×2 mesh, with the ions' part from the harmonic modes at Γ. One soft mode can dominate that part in a cell.", "known_error": "These weren't themselves checked against measurements. In 356 oxide cells both constants were a median 2% above those of a method in VASP, whose static constant erred by about 25% against measured oxides. That one was 1.6 to 1.8 times too high for five of nine films with much La or Zr, and only 0.4 to 0.6 of the four highest measured constants, those of Nb₂O₅, SrTa₂O₆, LaLuO₃ and a bismuth borate.", "electronic_dielectric_constant": 3.18, "static_dielectric_constant": 12.5, "mean_born_charges_e": {"La": 3.88, "N": -2.35, "O": -1.95, "Si": 3.21}}, "run_times": ["r²SCAN+rVV10 relaxation, perturbation theory with a field and Allen–Feldman sums in our DFT code (100 atoms): 498 s on 16 vCPUs (AMD EPYC)."]}